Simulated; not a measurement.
{"formula": "Pd9AuBi2", "space_group": "P4/mmm", "property": "Bader charges", "method": {"name": "r²SCAN, with Bader's analysis of the density", "program": "our DFT code", "known_error": "In our tests on over 100 crystals, our DFT code's and VASP's mean charges of an element differed by 0.01 e in the median, and by about 0.3 e at most, in perchlorates, where our DFT code's match a calculation with all the electrons."}, "notes": ["Sites are numbered by element in the order of the structure's list, and are given only where an element's atoms differ by 0.05 e or more.", "A Bader charge is not an oxidation state: in a salt it's usually smaller, and in an alloy it also counts how the atoms share the space.", "Our own script averages the atoms' charges, and gives any maximum of the density on a bond between two like atoms of a non-metal or metalloid to those atoms.", "Electrons between the atoms, as in an electride, count as an atom's unless the density has a maximum there.", "The values leave out spin–orbit coupling."], "structure": {"cell": {"a": 4.051, "c": 12.172}, "sites": [["Pd", "1a", 0, 0, 0], ["Pd", "2e", 0, 0.5, 0.5], ["Pd", "2g", 0, 0, 0.3358], ["Pd", "4i", 0, 0.5, 0.1614], ["Au", "1c", 0.5, 0.5, 0], ["Bi", "2h", 0.5, 0.5, 0.3223]], "relaxed_in": "r²SCAN", "starting_structure": "a calculated one from the Alexandria database"}, "values": {"mean_charges_e": {"Pd": -0.14, "Au": -0.2, "Bi": 0.72}, "charges_of_unlike_sites_e": {"Pd1": 0.02, "Pd2": -0.19, "Pd3": -0.22, "Pd4": -0.11}, "mean_basin_volumes_Å3": {"Pd": 16.1, "Au": 17.9, "Bi": 18.3}}, "ground_state": {"method": "r²SCAN", "program": "our DFT code", "energy_above_hull_meV_per_atom": 5, "magnetic_order": "none"}, "run_times": {"this_property": ["Our DFT code, r²SCAN single point with Bader charges (12 atoms, 432 k-points): 40 s on 4 vCPUs (Intel Xeon)."]}}